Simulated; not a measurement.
{"formula": "SmBiNi2O6", "space_group": "R3", "property": "effective masses", "method": {"name": "r²SCAN+U without spin–orbit coupling or phonons, as the bare bands' conductivity masses, averaged over each edge's carriers at 300 K", "program": "Our DFT code and BoltzTraP2 26.3.1"}, "notes": ["A carrier's mass is the harmonic mean over directions.", "The distance to the next band is the least at one k-point, among the states within 0.1 eV of the edge.", "A density-of-states mass is that of one band with both spins which would hold as many carriers.", "Real 4f levels, which are left out, can lie within the gap, and then take the place of a band edge.", "The moments are held in their order, which a real crystal may have lost at 300 K. Another order, even of nearly the same energy, can halve or double a heavy mass.", "These masses can depend strongly on the U, and with the same U two codes differed by a quarter in one of our tests. Real carriers in such a crystal may hop as small polarons, which are left out.", "Coordinates of k are in the reciprocal axes of the conventional cell.", "The remaining notes are on the crystal's structure and ground state.", "Sm is calculated as trivalent, with its 4f electrons held in the core, so their moment and levels are left out. Its PAW file is pslibrary's, regenerated with an added f projector that was set by agreement with VASP.", "Sm's empty 4f level may really lie below the conduction band, and narrow the gap.", "In our tests on oxides of divalent Mn or Ni, the gap in r²SCAN with a U was mostly too narrow, by up to 1.8 eV.", "The ground state's values with spin–orbit coupling are our DFT code's without it, plus the changes that VASP finds in r²SCAN+U, since our DFT code can't add it with our PAW files that hold 4f electrons in the core.", "r²SCAN+U can choose the wrong magnetic order, or give one to a crystal that really has none."], "caution": "Some of these results are doubtful; see the notes after them.", "values": {"electron_mass_mₑ": 0.54, "electron_masses_by_direction_mₑ": {"in the ab plane": 0.5, "along c": 0.63}, "electron_density_of_states_mass_mₑ": 0.43, "effective_density_of_conduction_states_at_300_K_per_cm3": 7.1e+18, "conduction_bottom_at": "Γ", "distance_to_the_next_conduction_band_of_its_spin_eV": 2.97, "distance_to_the_conduction_bottom_of_the_other_spin_eV": 0.02, "hole_mass_mₑ": 6.0, "hole_masses_by_direction_mₑ": {"in the ab plane": 6.5, "along c": 5.2}, "hole_density_of_states_mass_mₑ": 8.7, "effective_density_of_valence_states_at_300_K_per_cm3": 6.4e+20, "valence_top_at": "zone-boundary point k = (0.5, 0, 0.5)", "distance_to_the_next_valence_band_of_its_spin_eV": 0.07, "distance_to_the_valence_top_of_the_other_spin_eV": 0.1}, "structure": {"cell": {"a": 5.418, "c": 14.286}, "sites": [["Sm", "3a", 0, 0, 0], ["Bi", "3a", 0, 0, 0.4833], ["Ni", "3a", 0, 0, 0.2778], ["Ni", "3a", 0, 0, 0.7819], ["O", "9b", 0.0145, 0.3678, 0.5401], ["O", "9b", 0.0231, 0.6123, 0.0452]], "relaxed_in": "r²SCAN+U (U = 2.4 eV on Ni)", "starting_structure": "a calculated one from the Alexandria database"}, "ground_state": {"method": "r²SCAN+U", "program": "our DFT code", "energy_above_hull_meV_per_atom": 41, "magnetic_order_without_4f_moments": "ferrimagnetic"}, "notes_on_the_results": {"notes": ["The gap of these bands, 1.12 eV, is well under HSE06's, 2.01, but HSE06 can overstate the gaps of such compounds, so either may be the nearer.", "The remaining notes are on the crystal's structure and ground state.", "Its opposed Ni moments are equal, as in an antiferromagnet, and it counts as ferrimagnetic only because no symmetry relates their sites."], "on_the_method": {"known_error": "We have no test on magnets or on bands as narrow as its holes', whose masses depend strongly on the functional and the U, and whose real carriers often hop as small polarons."}}, "run_times": {"this_property": ["Our DFT code, r²SCAN+U single point with band energies, 6 runs (10 atoms, 7×7×7 k-mesh, spin-polarised): from 8 s (bands at 74 k-points) to 41 s (bands at 320 k-points) on 16 vCPUs, summing to 2.3 min.", "BoltzTraP2, band interpolation and Boltzmann transport (10 atoms, 6 bands, 463 irreducible k-points): 43 s on 4 vCPUs (AMD EPYC).", "Together these used 40 vCPU-minutes."]}}